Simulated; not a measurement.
{"formula": "BiSbSe3", "space_group": "Pnma", "property": "one free layer's structure and bands, and the energy to peel it off the crystal", "method": {"name": "r²SCAN+rVV10, with HSE06 for the gap that is marked so", "program": "dft", "known_error": "In our tests its exfoliation energies lay within the wide scatter of measurements for three crystals and 35% under the one measurement for a fourth, the gaps of 11 monolayers were on average a fifth narrower than tunnelling spectra give on a substrate (which itself narrows them), and the ionisation energies of three dichalcogenides were within 0.15 eV of the usual values on a substrate, so that with the narrow gaps their affinities came out 0.4 to 0.6 eV too large, while wide-gap BN's ionisation energy was 1.5 eV too small. Those tests were all without HSE06."}, "notes": ["Energies are for each Å² that the layer has in the crystal.", "X lies along the layer's a, and Y along its b.", "The layer's other figures leave out spin–orbit coupling.", "The shortest contact between the crystal's layers is Se–Se.", "The layer was relaxed with about 14 Å of vacuum between its images, keeping its symmetry, and wasn't tested for distortions or unstable vibrations.", "The space group and the ground state are the bulk crystal's, as are the sizes of the errors in the later notes, though their warnings about the method hold for the layer too.", "The remaining notes are on the crystal's structure and ground state.", "The ground state's band edges weren't searched for again with spin–orbit coupling, so its gap with that may be too wide. The ground state's two gaps alone don't show whether spin–orbit coupling has inverted the bands.", "Without spin–orbit coupling, the gap in r²SCAN+rVV10 of a compound of Pb, Bi or Po can be far wider than the real one, as it is in PbTe and Bi₂Te₃.", "With spin–orbit coupling a gap in r²SCAN+rVV10 is usually too narrow, unless the bands are inverted, so it needn't be nearer the real one than the gap without."], "caution": "Some of these results are doubtful; see the notes after them.", "values": {"exfoliation_energy_meV_per_Å2": null, "exfoliation_energy_without_relaxing_the_layer_meV_per_Å2": 30.8, "layer_band_gap_eV": null, "layer_spacing_in_the_crystal_Å": 5.95, "shortest_contact_between_layers_Å": 3.49}, "structure": {"free_layer": {"layer_group_in_its_standard_setting": "p2_1/m11", "cell": {"a": 4.048, "b": 10.01, "gamma": 90.0}, "columns": ["element", "x", "y", "height_Å"], "atoms": [["Bi", 0.75, 0.357, -0.846], ["Bi", 0.25, 0.643, 0.846], ["Sb", 0.25, 0.0209, -1.948], ["Sb", 0.75, 0.9791, 1.948], ["Se", 0.75, 0.1595, -3.126], ["Se", 0.25, 0.5304, -1.803], ["Se", 0.75, 0.8427, -0.26], ["Se", 0.25, 0.1573, 0.26], ["Se", 0.75, 0.4696, 1.803], ["Se", 0.25, 0.8405, 3.126]], "relaxed_in": "r²SCAN+rVV10"}, "bulk_crystal": {"cell": {"a": 11.902, "b": 4.065, "c": 11.578}, "sites": [["Bi", "4c", 0.0098, 0.25, 0.1671], ["Sb", "4c", 0.3517, 0.25, 0.9546], ["Se", "4c", 0.0543, 0.25, 0.6293], ["Se", "4c", 0.2105, 0.25, 0.3049], ["Se", "4c", 0.3728, 0.25, 0.5556]], "relaxed_in": "r²SCAN+rVV10", "starting_structure": "a calculated one from the Materials Project"}}, "ground_state": {"method": "r²SCAN+rVV10", "program": "dft", "energy_above_hull_meV_per_atom": 5, "magnetic_order": "none"}, "notes_on_the_results": {"notes": ["The state of the free layer is in doubt, since its cell was still changing at our limit on its steps. So the relaxed layer's figures are unreliable, and none is given as a value. Its structure is given as its runs left it.", "The layer changes its shape when it's freed, with atoms moving by up to 0.9 Å.", "The layer's gap comes out indirect, with its valence top at a point 0.2 of the way from Γ to X and its conduction bottom at Y, but by under 0.1 eV, too little for the method to settle.", "In HSE06, by the DFT code, at the same positions and without spin–orbit coupling, the layer's gap is 1.71 eV, direct or nearly so. The crystal's gap in HSE06 is 1.34 eV.", "In the DFT code's r²SCAN+rVV10, the layer's gap is 0.97 eV with spin–orbit coupling and 1.45 eV without."]}, "run_times": {"this_property": ["r²SCAN+rVV10 single point, 4 runs: from 12 s (10 atoms, 8 k-points, cell with vacuum) to 34 s (20 atoms, 36 k-points) on 4 vCPUs (AMD EPYC), summing to 80 s.", "r²SCAN+rVV10 single point, 2 runs (20 atoms, 36 k-points): 17 to 26 s each on 16 vCPUs (AMD EPYC).", "r²SCAN+rVV10 relaxation in a fixed cell, 11 runs (10 atoms, 12 k-points, cell with vacuum): from 14 s (7 steps) to 26 s (9 steps) on 16 vCPUs (AMD EPYC), summing to 3.2 min.", "r²SCAN+rVV10 single point with band energies, 4 runs (10 atoms, cell with vacuum): from 16 s (18 k-points, bands at 54 k-points) to 26 s (12 k-points, bands at 54 k-points) on 16 vCPUs (AMD EPYC), summing to 78 s.", "HSE06 single point with band energies, 2 runs: 26 s (10 atoms, 18 k-points, bands at 5 k-points, cell with vacuum) and 76 s (20 atoms, 32 k-points, bands at 3 k-points) on 32 vCPUs (AMD EPYC).", "r²SCAN+rVV10+SOC single point with band energies, 2 runs (10 atoms, 8 k-points, cell with vacuum): 38 s (bands at 12 k-points) and 43 s (with a search for the band edges over many further k-points) on 16 vCPUs (AMD EPYC).", "Together these used 2.8 vCPU-hours."]}}